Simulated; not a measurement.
{"formula": "MnH2C6O4S", "space_group": "C2/c", "property": "magnetic ground state among collinear orders", "method": {"name": "r²SCAN+rVV10", "program": "dft", "known_error": "On insulators without a U in our tests, it told rightly whether a magnet has a net moment or is an antiferromagnet in 124 of 135, missed measured ordered moments by 0.4 μB on average, and gave an order to 9 of 22 that really have none. Its competing phases and elements may have used one too. Put on one zero, their energies agreed within 0.13 meV per atom in nine of ten, but about one magnetic run in fifty ended in another state."}, "notes": ["The moments are spins alone, and a site's is that within a sphere whose radius is about 0.4 of its atom's shortest bond.", "Without a U, the gap in r²SCAN+rVV10 of a compound with moments on an open d shell can be several times too narrow."], "caution": "Some of these results are doubtful; see the notes after them.", "values": {"magnetic_order": "antiferromagnetic", "kind_of_order_is_decided_in_this_method": true, "net_moment_μB_per_formula_unit": 0.0, "site_moments_μB": {"Mn": [4.13, -4.13]}, "list_of_orders": [{"order": "the ground state's order (spins opposed in none of the Mn–Mn pairs at 3.41 Å, all at 4.56 Å and half at 12.09 Å)", "energy_meV_per_magnetic_atom": -7.6}, {"order": "spins opposed in half of the Mn–Mn pairs at 3.41 Å, all at 4.56 Å and all at 12.09 Å", "energy_meV_per_magnetic_atom": -2.9}, {"order": "spins opposed in half of the Mn–Mn pairs at 3.41 Å, all at 4.56 Å and none at 12.09 Å", "energy_meV_per_magnetic_atom": -2.9}, {"order": "spins opposed in half of the Mn–Mn pairs at 3.41 Å, half at 4.56 Å and 1/4 at 12.09 Å", "energy_meV_per_magnetic_atom": -2.6}, {"order": "parallel spins", "energy_meV_per_magnetic_atom": 0}, {"order": "spins opposed in all of the Mn–Mn pairs at 3.41 Å, all at 4.56 Å and half at 12.09 Å", "energy_meV_per_magnetic_atom": 1.6}]}, "structure": {"cell": {"a": 4.562, "b": 26.264, "c": 6.033, "beta": 110.16}, "sites": [["Mn", "4e", 0, 0.2228, 0.25], ["H", "8f", 0.2246, 0.4277, 0.9668], ["C", "8f", 0.071, 0.369, 0.1611], ["C", "8f", 0.1227, 0.4173, 0.0976], ["C", "8f", 0.1399, 0.3248, 0.0345], ["O", "8f", 0.0236, 0.2842, 0.4881], ["O", "8f", 0.1518, 0.1696, 0.0547], ["S", "4e", 0, 0.4624, 0.25]], "relaxed_in": "r²SCAN+rVV10", "starting_structure": "a measured one from the Crystallography Open Database"}, "ground_state": {"method": "r²SCAN+rVV10", "program": "dft", "energy_above_hull_meV_per_atom": 200}, "notes_on_the_results": {"notes": ["By their coarse meshes of k-points, the list's energies can be several meV off.", "Spins are parallel out to 3.41 Å, and opposed in all of the Mn–Mn pairs at 4.56 Å and in all at 4.59 Å. The spins form alternating (1 1 −1) layers, 4.1 Å apart.", "This is the lowest state found from ten collinear starts. The list's distances and energies, per Mn, are from rougher runs with fewer k-points, on the structure relaxed from parallel spins. With the two compared states relaxed and with the full k-points, this state lies 7.7 meV per Mn below parallel spins. The list leaves out further states, from 0.0 up."]}}